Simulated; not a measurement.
{"formula": "CsCl4F", "space_group": "C2/m", "property": "orbital make-up of the electronic states", "method": {"name": "r²SCAN+rVV10, with Löwdin's projections of the states", "program": "our DFT code", "known_error": "In our tests on 61 crystals, our DFT code and VASP agreed within 0.05 eV on a centre and 1 point on a share nine times in ten, but another choice of orbitals often changes a share by 10 to 60% of itself, and typically moves a centre by 0.1 eV, or by 0.3 for an early metal's d and 0.7 for a metal's p."}, "notes": ["Our DFT code projects the states on free atoms' orbitals, made orthogonal by Löwdin's method, and our own script averages over energy, so counts and shares are approximate.", "A shell's centre is the mean energy of the middle 80% of its filled states, over all its element's atoms, and its marks are the means around their 10% and 90% points. Its count includes its share of the bonds, so a formally empty shell has one too.", "What a shell has below the lowest energy that is counted, as in the 2s bands of N, O and F, is left out, so its count can be short.", "Energies are from the valence-band top, and states are counted down to −12 eV, or −17 for Cs 5p. A shell may have gaps between its marks, so its centre is a mean and needn't be a level. Weight in a distant band can pull a mark far out, and the centre too.", "The shares of the highest filled and the lowest empty state are means over any states that are degenerate with them. Those within 0.3 eV can differ, since a flatter band nearby can outweigh that state.", "The rest of the states lies in shells that aren't named, such as most elements' outer s, or in no orbital, as between the atoms. Most metals' empty p shells aren't projected on, so their neighbours' counts and shares take in part of that weight.", "The empty d shell of Cs isn't projected on, so the other atoms' shares take in part of that weight.", "These states are calculated without spin–orbit coupling, which would split Cs 5p.", "The remaining notes are on the crystal's structure and ground state.", "The gap of a halide in r²SCAN+rVV10 is typically 25 to 35% too narrow, by our tests."], "values": {"filled_shells": {"Cs 5p": {"electrons_per_atom": 6.0, "centre_eV": -5.88, "lower_mark_eV": -6.0, "upper_mark_eV": -4.9}, "Cl 3p": {"electrons_per_atom": 4.9, "centre_eV": -2.03, "lower_mark_eV": -4.9, "upper_mark_eV": -0.2}, "F 2p": {"electrons_per_atom": 5.6, "centre_eV": -1.5, "lower_mark_eV": -3.8, "upper_mark_eV": -0.6}}, "shares_within_0.3_eV_of_the_valence_band_top_percent": {"Cl 3p": 86, "F 2p": 13, "the rest": 1}, "shares_within_0.3_eV_of_the_conduction_band_bottom_percent": {"Cl 3p": 89, "F 2p": 1, "the rest": 10}, "shares_of_the_highest_filled_state_percent": {"Cl 3p": 87, "F 2p": 13}, "shares_of_the_lowest_empty_state_percent": {"Cl 3p": 87, "the rest": 13}}, "structure": {"cell": {"a": 9.625, "b": 5.775, "c": 6.96, "beta": 95.41}, "sites": [["Cs", "2a", 0, 0, 0], ["Cl", "4i", 0.1552, 0, 0.5623], ["Cl", "4i", 0.323, 0, 0.7722], ["F", "2b", 0, 0.5, 0]], "relaxed_in": "r²SCAN+rVV10", "starting_structure": "a calculated one from the Alexandria database"}, "ground_state": {"method": "r²SCAN+rVV10", "program": "our DFT code", "energy_above_hull_meV_per_atom": 63, "magnetic_order": "none"}, "notes_on_the_results": {"notes": ["The highest energy at which Cs 5p holds most of the states is −5.58 eV, with no empty range between that and the next filled states.", "The remaining notes are on the crystal's structure and ground state.", "The crystal's relaxation began in space group C2/c with 12 atoms in the primitive cell, and ended within 0.03 Å of the higher symmetry of space group C2/m."]}, "run_times": {"this_property": ["Our DFT code, r²SCAN+rVV10 single point with density of states (6 atoms, 100 k-points, 968-point k-mesh for the density of states): 11 s on 16 vCPUs (AMD EPYC)."]}}